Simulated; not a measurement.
{"formula": "YPd3", "space_group": "Pm-3m", "property": "electric field gradients and quadrupole couplings", "method": {"name": "r²SCAN", "program": "dft", "known_error": "In our tests on 74 crystals, 83 quadrupole couplings of various elements lay typically 10% from the measured ones, and within 25% four times in five, though small ones can be far off."}, "notes": ["The gradients are for atoms at rest. Vzz is the tensor's principal value of largest size."], "structure": {"cell": {"a": 4.095}, "sites": [["Y", "1a", 0, 0, 0], ["Pd", "3c", 0, 0.5, 0.5]], "relaxed_in": "r²SCAN", "starting_structure": "a measured one from the Crystallography Open Database"}, "values": {"sites": {"Y": {"Vzz_1e21_V_per_m2": 0.0}, "Pd": {"Vzz_1e21_V_per_m2": null}}}, "ground_state": {"method": "r²SCAN", "program": "dft", "energy_above_hull_meV_per_atom": 0, "magnetic_order": "none"}, "notes_on_the_results": {"notes": ["In 10²¹ V/m², Vzz comes out as −10.4 (asymmetry 0.00) at Pd. That isn't given as a value, since it's what is left of large parts that cancel, on which our codes have disagreed."]}, "run_times": {"this_property": ["r²SCAN single point with electric field gradients, 2 runs (4 atoms): 5 s (5,488 k-points) and 14 s (13,718 k-points) on 4 vCPUs (AMD EPYC)."]}}